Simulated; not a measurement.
{"defect": "one of the stack's own Ge–Ge bonds", "passivant": "F", "place": "1.1 Å into the Ge from interface 1, Ge(001) under GeO₂", "stack": "GeO₂ on Ge(001)", "series": ["the passivants of one bond (at Ge89–Ge96, one of the stack's own Ge–Ge bonds) in a stack of GeO₂ on Ge(001), by the passivant"], "model": "The clean cell has 193 atoms and is 11.4 × 11.4 Å in the plane. It repeats 18 Å of Ge and 11 Å of amorphous GeO₂, with no vacuum. In the plane the Ge has r²SCAN's lattice constant (a = 5.677 Å). The film is one small, fully bonded network of about 3.6 g/cm³, which stands in for the glass. The channel's atoms with one, two and three bonds to O number 4, 4 and 0 at interface 1, and 1, 4 and 3 at interface 2. The cell is one of 48 networks that were annealed by switching bonds under a model of springs, with six H atoms on chosen sorts of site. The learned potential PET-MAD relaxed the lowest, and r²SCAN chose among eight for a low energy, a clean gap, a small field in the channel and a usual density. The cell was aged until 47 anneals and pushes with PET-MAD proposed nothing that r²SCAN put 0.01 eV lower. r²SCAN then relaxed its atoms and its period. A real interface has many local structures, and this is only one.", "method": "Plane-wave PAW DFT in our DFT code, with waves that fade out about a cutoff of 510 eV and end at 561, the one k-point (¼, ¼, ¼) and 0.01 eV of Gaussian smearing. The meta-GGA r²SCAN and the screened hybrid HSE06 each relaxed all the atoms, at a fixed lattice. The learned potential PET-MAD, which knows no charge, relaxed 44 starts of the bare defect and 50 with the passivant, and proposed their forms. Rough neutral single points, and then the relaxed states' orbitals, suggested which charges could be stable with the Fermi level between about -1.6 and 1.6 eV on HSE06's scale below. No charge past ±4 was tried, nor past ±2 in a cell that differs from the clean one only by an O atom or an added H. r²SCAN relaxed the likeliest forms, and any that were built by rule, with the charge +2, +1 or 0 when bare and +3, +2, +1, 0 or −1 with the passivant. In each charge that the bare defect or the passivated one held, it also relaxed any new form among the lowest two that another learned potential found from those forms and 32 or more distortions. For the bare and the passivated defect that search had two rounds, whose starts and forms are counted together, repeats included. The second had more and other distortions, and handed up to twice as many forms to r²SCAN. HSE06 relaxed the lowest of them, and further starts. Each charge's lowest state was then solved again with a free spin and a search for lower electronic states. A charge counts only if it stays at the defect, and its periodic images are removed by this study's own solution of Komsa and Pasquarello's model for layered dielectrics. The single points are only of the charges that HSE06 holds. So small a cell can't show a shallow level. A layer's band edges are calculated apart, in the same functional on a k-mesh, and lined up by the potential at its inner atoms. They are the bulk material's, and lack a thin layer's confinement, though a monolayer's are those of the lone sheet. A crystal's have r²SCAN's shift from spin–orbit coupling, which nothing else has, and a glass's lie in the tails of its bands. No energy has vibrations or temperature.", "known_errors": "Against 10 measured activation energies of H₂'s reaction with dangling bonds and of the H's loss, with zero-point terms, HSE06 was 0.35 eV off on average (16% of their size). That missed our marks, but beat predicting no change between like cases. The others' mean misses were: HISS 0.36 eV (17%), r²SCAN 0.39 eV (18%). At the Si and Ge of a channel, its barriers counted from H₂ in the gas were on average 0.33 eV too low (21%), and its energies to free an H atom 0.48 eV too high (18%). Some of the measured barriers count from H₂ dissolved in the oxide, which could move that first error by 0.1 eV (6%) either way. Those are all in Si, SiGe, SiC or SiO₂, and no other material's, passivant's or step's energy was checked. r²SCAN's anharmonic X–H stretches were on average 2.6% from 12 measured ones, some of them on free surfaces. That failed our check, as it did no better between like cases than predicting no change. Against 10 measured levels of dangling bonds at Si and SiC under SiO₂, HSE06 was 0.58 eV off on average (28% of the gap). That failed our check, as it did no better between like cases than predicting no change. On Si its +1/0 levels were on average 0.31 eV too low (28%), and its 0/−1 levels 0.13 eV too high (12%). On SiC those of a C adatom over a second-layer C, which may not be the measured centre, were 2.01 eV too high (62%). Against 46 measured levels of main-group defects in bulk crystals, placed in the middle of such stacks' channels, HSE06 gave a value for 43, and was 0.13 eV off on average (7% of the gap). That missed our marks, but beat predicting no change between like cases. Against 24 measured levels of transition metals placed likewise, HSE06 was 0.18 eV off on average (13% of the gap). That passed our check. Against 9 measured levels in insulators, which are less surely assigned, HSE06 gave a value for 7, and was 0.54 eV off on average (8% of the insulator's calculated gap), mostly too low. That missed our marks, but beat predicting no change between like cases. Against 36 measured valence offsets at insulators, HSE06 was 0.73 eV off on average (36% of their size), mostly too low. That missed our marks, but beat predicting no change between like cases. HSE06's isotropic hyperfine couplings were a median of 22% from 9 measured ones. That missed our marks, but beat predicting no change between like cases. This stack's HSE06 barrier for holes from Ge into amorphous GeO₂, as a mean over its interfaces, is 0.64 eV (16%) under the median of 3 laboratories' measurements, which span 0.9 eV. A 4×4 k-mesh moved r²SCAN's formation energies of seven defects by up to 0.03 eV (about 1%) in a stack on Si that is 12 Å wide, and a Si vacancy's by 0.18 eV (about 5%) in one of 11 Å. The search for forms had one round unless the method says two, and it can miss a lower one, above all in a glass. After one round, a harder search put some charge over 0.1 eV lower in r²SCAN in 18 of 70 random defects, by 0.55 eV on average (19% of those formation energies) and up to 1.3. After two, a third round did so in 8 of 50 others, by 0.47 eV on average (23% of those formation energies) and up to 1.0. A state with fewer than two unpaired electrons had our DFT code's light search for lower electronic states, and its standard one lowered none of 180 such states. In 139 defects, VASP's r²SCAN levels on the same structures differed by 0.02 eV on average (0.8% of the first layer's HSE06 gap). In 73 cases drawn at random, a wider search from another seed found a passivated form over 0.1 eV lower in r²SCAN for 21, by up to 3.44 eV (74% of its binding energy). In 69 cases, VASP's r²SCAN binding energy on the same structures differed by 0.03 eV on average (0.5%).", "notes": ["The lone interstitial: In HSE06's charge +1 it brings the new bonds Ge53–F194 and Ge62–F194. In HSE06's charge −1 it makes no bond.", "Bare: Other charges were tried only in r²SCAN, which gave none that HSE06 took up. This cell can't show a shallow level."], "conventions": "Edges, levels and orbitals count from each functional's own valence edge of Ge, where that layer comes nearest to the bare defect, though a lone interstitial inside that layer counts from the edge at its own place. A built-in field makes that edge vary with depth, which moves any energy that changes the charge. A binding energy is what it takes to remove the passivant, and a reaction energy is negative where passivation gives energy off. An energy at an edge or at mid-gap has the Fermi level there in Ge, and each defect in its lowest held charge. Atoms keep their numbers in the clean stack, added ones follow those, and z runs across the layers. Each near atom is at its periodic image nearest the defect, so a bond may cross the cell's edge. An IAO charge is an atom's charge in our DFT code's intrinsic atomic orbitals.", "band_edges_eV": {"HSE06": {"Ge": {"valence": 0.0, "conduction": 0.67}, "amorphous GeO₂": {"valence": -3.55, "conduction": 1.64}}, "HISS": {"Ge": {"valence": 0.0, "conduction": 0.93}, "amorphous GeO₂": {"valence": -4.05, "conduction": 2.23}}, "TASK": {"Ge": {"valence": 0.0, "conduction": 0.73}, "amorphous GeO₂": {"valence": -3.13, "conduction": 2.1}}, "r²SCAN": {"Ge": {"valence": 0.0, "conduction": 0.26}, "amorphous GeO₂": {"valence": -2.88, "conduction": 1.06}}, "G₀W₀ from HSE06, in the bulk crystal, on HSE06's scale, with no like correction to the defect's levels": {"known_error": "G₀W₀'s edges aren't shown to be better than the hybrids'.", "Ge": {"valence": -0.51, "conduction": 0.27}}}, "binding_energy_eV": {"against a free F atom": {"with both in charge 0": {"HSE06": 2.86, "HISS": 2.89, "r²SCAN": 3.19}, "at the valence edge": {"HSE06": 3.38, "HISS": 3.62, "r²SCAN": 3.46}, "at mid-gap": {"HSE06": 3.11, "HISS": 3.15, "r²SCAN": 3.43}, "at the conduction edge": {"HSE06": 3.45, "HISS": 3.5, "r²SCAN": 3.57}}, "against interstitial F, as found at one place 7.5 Å into the Ge": {"at the valence edge, where HSE06 gives that the charge +1": {"HSE06": 0.94, "r²SCAN": 0.74}, "at mid-gap, where HSE06 gives that the charge −1": {"HSE06": 0.55, "r²SCAN": 0.58}, "at the conduction edge, where HSE06 gives that the charge −1": {"HSE06": 0.55, "r²SCAN": 0.58}}}, "reaction_energy_at_mid-gap_eV": {"exchanging atoms with F₂ molecules": {"HSE06": -2.34, "HISS": -2.51, "r²SCAN": -2.58}, "from HF, giving off 1/2 H₂": {"HSE06": 0.57, "HISS": 0.53, "r²SCAN": 0.24}}, "effect on the gap of Ge": {"bare, it is neutral across the gap; with the passivant, it has a deep level in the gap": ["HSE06", "HISS", "TASK", "r²SCAN"]}, "lowest_held_charges_as_the_Fermi_level_rises_through_that_gap": {"bare": {"HSE06": ["0"], "HISS": ["0"], "TASK": ["0"], "r²SCAN": ["0"]}, "passivated": {"HSE06": ["+1", "−1"], "HISS": ["+1", "−1"], "TASK": ["+1", "−1"], "r²SCAN": ["+1", "−1"]}}, "charge_transition_levels_eV": {"bare": "No deep level was found.", "passivated": {"+1/0, which are never the lowest together in HSE06": {"HSE06": 0.52, "HISS": 0.73, "TASK": 0.29, "r²SCAN": 0.26}, "+1/−1": {"HSE06": 0.3, "HISS": 0.53, "TASK": 0.08, "r²SCAN": 0.08}, "0/−1, which are never the lowest together in HSE06": {"HSE06": 0.07, "HISS": 0.32, "TASK": -0.12, "r²SCAN": -0.11}}}, "agreement_of_the_functionals": {"spread_of_the_binding_energy_at_mid-gap": "0.32 eV, or 10% of HSE06's binding energy", "all_give_the_reaction_with_the_elements_one_sign": true}, "bare_at_mid-gap_in_HSE06": [{"charge": "0", "net_spin_moment_mu_B": 0, "atoms": [{"atom": "Ge89", "bonds_angstrom": {"O192": 1.785, "Ge86": 2.424, "Ge83": 2.46, "Ge96": 2.509}, "bond_angles_degrees": [100.8, 104.0, 106.2, 109.0, 111.3, 124.4], "iao_charge": 0.46, "iao_charge_in_the_clean_stack": 0.46}, {"atom": "Ge96", "bonds_angstrom": {"O150": 1.779, "Ge87": 2.42, "Ge88": 2.441, "Ge89": 2.509}, "bond_angles_degrees": [100.0, 106.4, 106.5, 109.4, 114.4, 119.0], "iao_charge": 0.45, "iao_charge_in_the_clean_stack": 0.45}], "distances_across_the_defect_angstrom": {"Ge89–Ge96": 2.51}, "largest_move_of_a_host_atom_angstrom": {"within 5 Å": 0.01, "beyond": 0.0}, "included_correction_for_periodic_images_eV": 0.0}], "passivated_in_HSE06": [{"charge": "+1", "net_spin_moment_mu_B": 0, "atoms": [{"atom": "F194", "bonds_angstrom": {"Ge89": 1.918, "Ge96": 1.927}, "bond_angles_degrees": [163.9], "iao_charge": -0.49}, {"atom": "Ge89", "bonds_angstrom": {"O192": 1.744, "F194": 1.918, "Ge86": 2.41, "Ge83": 2.466}, "bond_angles_degrees": [88.5, 94.1, 99.2, 106.0, 119.0, 133.8], "iao_charge": 0.88, "iao_charge_in_the_clean_stack": 0.46}, {"atom": "Ge96", "bonds_angstrom": {"O150": 1.738, "F194": 1.927, "Ge87": 2.403, "Ge88": 2.422}, "bond_angles_degrees": [89.8, 94.6, 101.2, 104.7, 124.5, 128.3], "iao_charge": 0.86, "iao_charge_in_the_clean_stack": 0.45}], "distances_across_the_defect_angstrom": {"Ge89–Ge96": 3.81}, "new_bonds_angstrom": {"Ge89–F194": 1.92, "Ge96–F194": 1.93}, "broken_bonds_angstrom": {"Ge89–Ge96": 3.81}, "largest_move_of_a_host_atom_angstrom": {"within 5 Å": 0.69, "beyond": 0.1}, "included_correction_for_periodic_images_eV": 0.06}, {"charge": "0", "net_spin_moment_mu_B": 1, "atoms": [{"atom": "F194", "bonds_angstrom": {"Ge96": 1.79}, "iao_charge": -0.55}, {"atom": "Ge89", "bonds_angstrom": {"O192": 1.779, "Ge86": 2.441, "Ge83": 2.505}, "bond_angles_degrees": [100.9, 108.5, 129.3], "iao_charge": 0.57, "iao_charge_in_the_clean_stack": 0.46}, {"atom": "Ge96", "bonds_angstrom": {"O150": 1.752, "F194": 1.79, "Ge87": 2.4, "Ge88": 2.414}, "bond_angles_degrees": [96.4, 97.2, 103.8, 104.8, 122.3, 126.0], "iao_charge": 0.92, "iao_charge_in_the_clean_stack": 0.45}], "distances_across_the_defect_angstrom": {"Ge89–Ge96": 4.35}, "new_bonds_angstrom": {"Ge96–F194": 1.79}, "broken_bonds_angstrom": {"Ge89–Ge96": 4.35}, "largest_move_of_a_host_atom_angstrom": {"within 5 Å": 1.39, "beyond": 0.11}, "hirshfeld_spins": {"Ge89": 0.4, "Ge83": 0.12, "Ge86": 0.08}, "hyperfine_couplings_MHz": [{"atom": "Ge89", "isotope": "Ge-73", "isotropic": -208.8, "principal_values": [-248.3, -189.6, -188.5]}, {"atom": "F194", "isotope": "F-19", "isotropic": 215.2, "principal_values": [199.5, 200.6, 245.4]}, {"atom": "Ge83", "isotope": "Ge-73", "isotropic": -64.9, "principal_values": [-76.5, -59.9, -58.2]}, {"atom": "O192", "isotope": "O-17", "isotropic": -24.1, "principal_values": [-45.3, -14.5, -12.4]}], "localised_orbitals": [{"eV": -0.39, "spin": "up", "filling": 1.0, "share_on_the_near_atoms": 0.49, "largest_shares": {"Ge89": 0.2, "Ge86": 0.06, "Ge83": 0.05, "O192": 0.03}}, {"eV": 0.74, "spin": "down", "filling": 0.0, "share_on_the_near_atoms": 0.52, "largest_shares": {"Ge89": 0.2, "Ge83": 0.08, "Ge86": 0.06, "Ge75": 0.04}}], "included_correction_for_periodic_images_eV": 0.0}, {"charge": "−1", "net_spin_moment_mu_B": 0, "atoms": [{"atom": "F194", "bonds_angstrom": {"Ge89": 1.849}, "iao_charge": -0.59}, {"atom": "Ge89", "bonds_angstrom": {"O192": 1.78, "F194": 1.849, "Ge86": 2.4, "Ge83": 2.435}, "bond_angles_degrees": [87.5, 90.4, 96.5, 106.1, 118.8, 134.8], "iao_charge": 0.82, "iao_charge_in_the_clean_stack": 0.46}, {"atom": "Ge96", "bonds_angstrom": {"O150": 1.815, "Ge87": 2.447, "Ge88": 2.484}, "bond_angles_degrees": [94.0, 104.9, 110.6], "iao_charge": 0.29, "iao_charge_in_the_clean_stack": 0.45}], "distances_across_the_defect_angstrom": {"Ge89–Ge96": 2.88}, "new_bonds_angstrom": {"Ge89–F194": 1.85}, "broken_bonds_angstrom": {"Ge89–Ge96": 2.88}, "largest_move_of_a_host_atom_angstrom": {"within 5 Å": 0.66, "beyond": 0.15}, "localised_orbitals": [{"eV": -0.29, "spin": "both", "filling": 1.0, "share_on_the_near_atoms": 0.64, "largest_shares": {"Ge96": 0.23, "Ge88": 0.07, "Ge87": 0.07, "Ge89": 0.06}}], "included_correction_for_periodic_images_eV": 0.05, "near_atoms_angstrom": {"Ge96": [-0.97, -0.89, -0.13], "Ge89": [1.03, 1.19, -0.03], "O192": [0.5, 1.5, 1.65], "O150": [-1.87, -1.17, 1.42], "Ge83": [2.59, -0.36, -1.07], "Ge86": [-0.33, 2.59, -1.43], "Ge88": [-0.24, -3.05, -1.13], "Ge87": [-2.97, -0.25, -1.38], "Ge131": [0.84, 0.74, 3.16], "Ge75": [1.2, -1.72, -2.61], "F194": [2.39, 2.45, -0.06], "Ge122": [-1.09, -1.6, 2.9], "Ge78": [-1.74, 1.23, -2.85], "O141": [2.18, -0.34, 2.89], "O156": [0.37, -2.55, 2.6], "O146": [-0.53, -0.19, 3.77], "Ge94": [-1.41, 4.21, 0.01], "Ge74": [4.02, 1.15, -2.47], "Ge73": [1.22, 4.01, -2.67], "O181": [-3.96, -3.64, 1.46], "O158": [3.65, 3.85, 1.75]}}], "higher_forms_with_the_passivant": {"charge +1": {"r²SCAN": [{"eV_higher": 0.49, "net_spin_moment_mu_B": 0, "new_bonds_angstrom": {"Ge89–F194": 1.78}, "broken_bonds_angstrom": {"Ge89–Ge96": 4.28}}, {"eV_higher": 0.63, "net_spin_moment_mu_B": 0, "new_bonds_angstrom": {"Ge87–F194": 1.92, "Ge96–F194": 1.89}, "broken_bonds_angstrom": {"Ge87–Ge96": 3.51}}]}, "charge 0": {"r²SCAN": [{"eV_higher": 0.06, "net_spin_moment_mu_B": 1, "new_bonds_angstrom": {"Ge96–F194": 1.8}, "broken_bonds_angstrom": {"Ge89–Ge96": 3.39}}, {"eV_higher": 0.15, "net_spin_moment_mu_B": 1, "new_bonds_angstrom": {"Ge89–F194": 1.79}, "broken_bonds_angstrom": {"Ge89–Ge96": 4.42}}]}, "charge −1": {"HSE06": [{"eV_higher": 0.08, "net_spin_moment_mu_B": 0, "new_bonds_angstrom": {"Ge96–F194": 1.9}}], "r²SCAN": [{"eV_higher": 0.04, "net_spin_moment_mu_B": 0, "new_bonds_angstrom": {"Ge96–F194": 1.91}}, {"eV_higher": 0.12, "net_spin_moment_mu_B": 0, "new_bonds_angstrom": {"Ge90–F194": 2.0}}, {"eV_higher": 0.15, "net_spin_moment_mu_B": 0, "new_bonds_angstrom": {"Ge96–F194": 1.78}, "broken_bonds_angstrom": {"Ge89–Ge96": 4.78}}, {"eV_higher": 0.4, "net_spin_moment_mu_B": 0, "new_bonds_angstrom": {"Ge89–F194": 1.78}, "broken_bonds_angstrom": {"Ge89–Ge96": 4.81}}]}}, "charges_tried_and_not_held_with_the_passivant": {"r²SCAN": {"+3": "a hole lay in the stack's own filled states, wholly or in part", "+2": "a hole lay in the stack's own filled states, wholly or in part"}}, "run_times": ["r²SCAN relaxation in our DFT code, 21 runs (193 to 194 atoms): 119 to 1,134 s each on 16 vCPUs (AMD EPYC, Intel Xeon, Intel Xeon 6975P-C).", "search of the defect's forms with the learned potential PET-MAD, 6 runs (193 to 194 atoms): 108 to 217 s each on 16 vCPUs (AMD EPYC, Intel Xeon).", "r²SCAN single point with a search for lower states in our DFT code, 4 runs (193 to 194 atoms): 159 to 390 s each on 16 vCPUs (AMD EPYC, AMD EPYC 9755, Intel Xeon).", "r²SCAN rough single points on the proposed forms in our DFT code, 8 runs (193 to 194 atoms): 49 to 392 s each on 16 vCPUs (AMD EPYC, Intel Xeon).", "relaxations with a learned potential, and not DFT, 12 runs (193 to 194 atoms): 3 to 14 s each on one shared H100.", "HSE06 relaxation in our DFT code, 5 runs (193 to 194 atoms): 228 to 725 s each on 32 vCPUs (AMD EPYC, Intel Xeon).", "HSE06 single point with a search for lower states in our DFT code (193 atoms): 48 s on one H200.", "HSE06 single point with a search for lower states in our DFT code, 3 runs (193 to 194 atoms): 1,381 to 1,840 s each on 32 vCPUs (AMD EPYC 9755, Intel Xeon).", "HISS single point with a search for lower states in our DFT code (193 atoms): 892 s on 32 vCPUs (AMD EPYC).", "HISS single point with a search for lower states in our DFT code (193 atoms): 60 s on one H200.", "TASK single point with a search for lower states in our DFT code, 2 runs (193 atoms): 150 to 205 s each on 16 vCPUs (AMD EPYC).", "r²SCAN relaxation in our DFT code, 21 runs (194 atoms): 12 to 29 s each on one H100.", "r²SCAN single point with a search for lower states in our DFT code, 3 runs (194 atoms): 13 to 18 s each on one H100.", "HSE06 relaxation in our DFT code, 5 runs (194 atoms): 21 to 69 s each on one H100.", "HSE06 single point with a search for lower states in our DFT code, 3 runs (194 atoms): 44 to 62 s each on one H100.", "HISS single point with a search for lower states in our DFT code, 3 runs (194 atoms): 58 to 75 s each on one H100.", "TASK single point with a search for lower states in our DFT code, 3 runs (194 atoms): 14 to 18 s each on one H100."]}